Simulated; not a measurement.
{"formula": "TlBa2BiS5", "space_group": "Cmc2_1", "property": "relaxed structure and formation energy", "method": {"name": "r²SCAN+rVV10", "program": "dft"}, "notes": ["A learned potential took the relaxation's first steps, and DFT finished it. No distortion of lower symmetry was looked for, except any that an order of spins or orbitals brings, so the crystal may be unstable against one.", "The values with spin–orbit coupling rest on a further run, with no atom moved. All the others leave it out. In our tests on four compounds of Pb, formation energies lay 0.12 eV per atom below measured enthalpies on average without the coupling, and 0.03 below with it.", "The hull is built from a list of measured and predicted phases of these elements, in the same method. Most of those were relaxed by a learned potential and then loosely by DFT, which in a few left the potential's cell as it was.", "Without spin–orbit coupling, which lowers free atoms of Tl, Pb, Bi and Po, the cohesive energy is too high.", "A label such as Ba1 counts that element's sites, in the structure's order.", "Our list of phases has no other structure of this formula, so none was compared.", "Without spin–orbit coupling, a narrow gap in r²SCAN+rVV10 of a compound of Sb, Te, Hg or Tl can be too wide as well as too narrow."], "values": {"formation_energy_eV_per_atom": -1.362, "energy_above_hull_meV_per_atom": 0, "cohesive_energy_eV_per_atom": 4.11, "band_gap_eV": 0.77, "gap_is_direct": false, "least_direct_gap_eV": 1.15, "density_g_per_cm3": 5.73, "volume_Å3_per_atom": 27.34, "magnetic_order": "none", "formation_energy_with_spin_orbit_eV_per_atom": -1.323, "band_gap_with_spin_orbit_eV": 0.76, "least_direct_gap_with_spin_orbit_eV": 1.13, "dimensions_of_bonding": 3, "is_polar": true, "nearest_neighbours_Å": {"Tl–S": 2.48, "Bi–S": 2.59, "Ba–S": 3.15}, "neighbours": {"Tl": "4 S (1 at 2.48, 2 at 2.56 and 1 at 2.69 Å) [TlS₄, with angles of 92, 105, 110 and 120°]", "Ba1 and Ba2": "8 S at 3.15 to 3.56 Å", "Bi": "6 S at 2.59 to 3.20 Å [BiS₆ octahedron, uneven bonds, angles 83 to 98°]", "S1": "1 Tl at 2.48 Å and 4 Ba (2 at 3.17 and 2 at 3.22 Å)", "S2": "1 Bi at 2.59 Å and 4 Ba (2 at 3.22 and 2 at 3.23 Å)", "S3": "1 Tl at 2.69 Å, 2 Bi at 2.93 Å and 3 Ba (2 at 3.37 and 1 at 3.39 Å)", "S4": "2 Bi at 2.79 Å (98° apart) and 3 Ba (1 at 3.15 and 2 at 3.20 Å)", "S5": "2 Tl at 2.56 Å (110° apart), 1 Bi at 3.20 Å and 2 Ba at 3.34 and 3.56 Å"}, "shortest_distances_of_other_pairs_Å": {"Tl–Bi": 3.8}, "lowest_mixture_of_other_formulas": [{"formula": "Ba3Bi2S7", "space_group": "C2/m", "share_of_atoms": 0.476, "formation_energy_eV_per_atom": -1.465, "structure_is_by_analogy": true}, {"formula": "TlBa2S4", "space_group": "P-1", "share_of_atoms": 0.333, "formation_energy_eV_per_atom": -1.538, "structure_is_by_analogy": true}, {"formula": "Tl4Bi2S5", "space_group": "Pnma", "share_of_atoms": 0.175, "formation_energy_eV_per_atom": -0.49, "structure_is_from": "the Materials Project"}, {"formula": "BaS", "space_group": "Fm-3m", "share_of_atoms": 0.016, "formation_energy_eV_per_atom": -2.448, "structure_is_from": "the Materials Project"}], "energy_above_that_mixture_meV_per_atom": -27}, "structure": {"cell": {"a": 4.199, "b": 18.336, "c": 12.783}, "sites": [["Tl", "4a", 0, 0.0519, 0], ["Ba", "4a", 0, 0.3679, 0.1375], ["Ba", "4a", 0, 0.3857, 0.7599], ["Bi", "4a", 0, 0.283, 0.428], ["S", "4a", 0, 0.0056, 0.6756], ["S", "4a", 0, 0.1422, 0.4463], ["S", "4a", 0, 0.1871, 0.0819], ["S", "4a", 0, 0.2147, 0.7848], ["S", "4a", 0, 0.4549, 0.3861]], "relaxed_in": "r²SCAN+rVV10", "before_relaxation": {"source": "a calculated one from the Alexandria database", "space_group": "Cmc2_1", "cell": {"a": 4.239, "b": 18.673, "c": 12.96}, "sites": [["Tl", "4a", 0, 0.0535, 0], ["Ba", "4a", 0, 0.3684, 0.1375], ["Ba", "4a", 0, 0.3857, 0.762], ["Bi", "4a", 0, 0.2834, 0.4272], ["S", "4a", 0, 0.0048, 0.6742], ["S", "4a", 0, 0.1437, 0.4469], ["S", "4a", 0, 0.187, 0.0797], ["S", "4a", 0, 0.2156, 0.784], ["S", "4a", 0, 0.4536, 0.3858]]}}, "notes_on_the_results": {"notes": ["Through its 4 S, Tl shares edges with 2 Ba and 2 Bi, and corners with 2 Tl (Tl–S–Tl 110°) and 7 Ba. Through its 8 S, Ba1 shares faces with 3 Ba and 1 Bi, edges with 3 Ba and 2 Bi, and corners with 5 Tl, 4 Ba and 2 Bi. Through its 8 S, Ba2 shares faces with 3 Ba, edges with 2 Tl, 3 Ba and 3 Bi, and corners with 2 Tl, 4 Ba and 3 Bi. Through its 6 S, Bi shares a face with 1 Ba, edges with 2 Tl, 5 Ba and 2 Bi, and corners with 5 Ba.", "The formation energy is relative to hcp Tl, bcc Ba, rhombohedral Bi and orthorhombic S₈.", "The relaxed crystal is itself among the listed phases, one from Alexandria.", "No moments survive from a start with parallel spins.", "The band gap is indirect, from a point near k = (0.29, 1, 0) to Γ. The least direct gap lies at Γ. Here k is in the reciprocal axes of the conventional cell.", "Spin–orbit coupling changes the gap by at most a third, and on average narrows the direct gaps by under a third of the least one, so the bands are taken not to be inverted by it."], "on_the_method": {"known_error": "On compounds with a large volume per atom in our tests, it missed measured formation enthalpies by 0.06 eV per atom and volumes by 1.7% on average. Its competing phases and elements may have used any of our builds. Put on one zero, their energies agreed within 0.13 meV per atom in nine of ten, but about one magnetic run in fifty ended in another state."}}, "run_times": {"relaxation_and_ground_state": ["The learned potential PET-MAD, first guess at the structure, which DFT may not use (18 atoms): 9 s on 4 vCPUs (Intel Xeon).", "r²SCAN+rVV10 single point, 2 runs (18 atoms): 29 s (24 k-points) and 43 s (20 k-points, spin-polarised) on 4 vCPUs (Intel Xeon).", "r²SCAN+rVV10 single point (18 atoms, 80 k-points): 11 s on 16 vCPUs (Intel Xeon).", "r²SCAN+rVV10 relaxation (18 atoms, 40 k-points, 7 steps): 20 s on 16 vCPUs (Intel Xeon).", "r²SCAN+rVV10 single point with band energies, 2 runs (18 atoms, 80 k-points): 16 s (bands at 11 k-points) and 42 s (bands at 69 k-points) on 16 vCPUs (Intel Xeon).", "r²SCAN+rVV10+SOC single point with band energies, 2 runs (18 atoms, 24 k-points): 35 s (bands at 12 k-points) and 40 s (with a search for the band edges over many further k-points) on 16 vCPUs (Intel Xeon).", "Together these used 49 vCPU-minutes."]}}